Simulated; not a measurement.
{"formula": "Sr3BiS4", "space_group": "I4/mmm", "property": "plasma frequency and Fermi velocity", "method": {"name": "r²SCAN+rVV10", "program": "The DFT code and BoltzTraP2 26.3.1", "known_error": "In our tests on 28 metals, its plasma frequencies missed the measured ones by 13% in the median and were mostly too high, most of all in the magnets Fe and FeSn, at 1.7 and 2.6 times the measured."}, "notes": ["BoltzTraP2 interpolated the bands from 625 irreducible k-points. The sums over the Fermi surface are at 300 K, without spin–orbit coupling. The plasma frequency is Drude's, unscreened. All electrons are taken to have one mean free path λ, which isn't calculated. Correlations that make electrons heavier are left out."], "caution": "Some of these results are doubtful; see the notes after them.", "structure": {"cell": {"a": 6.034, "c": 11.823}, "sites": [["Sr", "2a", 0, 0, 0], ["Sr", "4d", 0, 0.5, 0.25], ["Bi", "2b", 0, 0, 0.5], ["S", "4c", 0, 0.5, 0], ["S", "4e", 0, 0, 0.2535]], "relaxed_in": "r²SCAN+rVV10", "starting_structure": "a calculated one from the Alexandria database"}, "values": {"plasma_frequency_eV": 4.12, "rms_fermi_velocity_1e5_m_per_s": 12.1, "resistivity_times_mean_free_path_1e-16_ohm_m2": 35.0, "lowest_plasma_frequency_eV": 0.17, "highest_plasma_frequency_eV": 5.05, "resistivity_times_mean_free_path_along_best_axis_1e-16_ohm_m2": 23.3, "resistivity_times_mean_free_path_along_worst_axis_1e-16_ohm_m2": null}, "ground_state": {"method": "r²SCAN+rVV10", "program": "dft", "energy_above_hull_meV_per_atom": 94, "magnetic_order": "none"}, "notes_on_the_results": {"notes": ["The plasma frequency is 5.05 eV in the ab plane and 0.17 along c, with a root mean square of 4.12. On their own k-mesh, these sums have 0.12 states per eV and atom at the Fermi level.", "The resistivity times λ is 23.3 × 10⁻¹⁶ Ω m² in the ab plane and 21000 along c, with a harmonic mean of 35.0. A product of over 999 isn't given as a value, since it is only rough, and the k-mesh's noise can make it far too low.", "A plasma frequency under 0.2 eV may be mostly the k-mesh's noise."]}, "run_times": {"this_property": ["r²SCAN+rVV10 single point with band energies (8 atoms, 200 k-points, bands at 46 k-points): 22 s on 4 vCPUs (Intel Xeon).", "r²SCAN+rVV10 single point with band energies, 6 runs (8 atoms, 200 k-points): from 10 s (bands at 100 k-points) to 26 s (bands at 320 k-points) on 16 vCPUs (Intel Xeon), summing to 1.8 min.", "BoltzTraP2, band interpolation and Boltzmann transport, 4 runs (8 atoms, 2 bands): from 5 s (100 irreducible k-points) to 7 s (625 irreducible k-points) on 4 vCPUs (AMD EPYC), summing to 24 s.", "Together these used 32 vCPU-minutes."]}}